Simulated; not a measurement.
{"property": "migration barrier of a dopant or an impurity", "host": "ZnSe", "host_structure": "zinc-blende", "guest": "Br", "defect": "interstitial Br", "charge": 1, "unpaired_electrons": 0, "choice_of_charge": "A rough first look in r²SCAN tried the charges +1 and −1. This one was taken as the lowest of those over part of the gap. It needn't be the stable one at a given Fermi level.", "definition": "The highest point of the lowest path that was found on which the guest can travel without end in at least one direction, counted from the defect's lowest form (a form is a relaxed local minimum), at a fixed charge and spin. As for diffusion in equilibrium, the path needn't pass through that form, though a guest that starts there has to get out of it first. The guest may take a host atom's site while that atom stays beside it (within 3.3 Å for the lowest form, unless the path has a lower one, and about 4.7 Å on the way, or 0.3 Å more in the larger cell). It leaves out the energy to form the defect, and any trapping at others.", "method": "Plane-wave PAW DFT in our DFT code, on the host's r²SCAN lattice, with the supercell fixed and all atoms free. Forms were relaxed from many starts and joined by climbing-image elastic bands, in r²SCAN at 420 eV, in 64 sites with 2×2×2 k-points. The search then went on from its low forms and hops in 128 sites with one mean-value k-point. In all it took 97 relaxations and 59 bands in r²SCAN. r²SCAN's barrier is from single points on the deciding structures, at 520 eV with 2×2×2 k-points. HSE06's adds to each of those the change from r²SCAN to HSE06 in the 64-site cell, where both relaxed the forms and the bands. HSE06 had no search of its own. The barrier has no spin polarisation. Single points at 420 eV, with the searches' k-points, then tested the lowest form and the highest saddle against r²SCAN's triplet and, if that lay under 2.5 eV above, against a start with opposite spins. Warnings about magnetism can come from those. A charged cell has a uniform background, and no correction, which would nearly cancel in a barrier. There is no zero-point, thermal, spin–orbit or added dispersion term.", "known_errors": "Against measured barriers of interstitials, r²SCAN missed 13 in covalent semiconductors, mostly silicon, by 0.11 eV on average (at worst 0.75 too low); 5 of H, Li and He in TiO₂, SnO₂ and In₂O₃ by 0.42 eV on average (at worst 1.15 too low); and 10 loosely measured ones, most in nitrides, by 0.43 eV on average (at worst 1.15 too low). HSE06 did about as well. None was of a halogen or in HfO₂, ZrO₂ or Al₂O₃, and a measured barrier can include trapping or be along a harder direction. The search can miss a lower form or path. A second one, with other random starts and twice the effort, moved 3 of 97 barriers by over 0.1 eV. VASP, on the same structures, came within 0.02 eV of 18 r²SCAN barriers of closed-shell defects in hosts with a gap, on average, and 0.11 at worst.", "migration_barrier_eV": {"r2SCAN": 0.66, "HSE06": 0.68}, "r2SCAN_barrier_is_for_travel": "in all three dimensions", "directions": {"about": "These are r²SCAN's as relaxed, and those by extent count from form A. Directions and planes are in the conventional cell, and stand for their equivalents, which together may span more dimensions than one path does. All but the lowest had a lighter search, and so are upper bounds.", "r2SCAN_barriers_by_extent_of_travel_eV": {"in all three dimensions": 0.54}}, "path": {"about": "Structures and energies here are r²SCAN's as relaxed, before the final single points, and energies count from form A. A letter stands for all of a form's copies by symmetry, and a hop may be taken either way. Up to five of the lowest forms are listed, with those on the path. Other atoms than those named may lie well off their sites. A hop's end can differ from its form's energy, since with few k-points the copies do, and since nearly alike structures count as one form.", "forms": {"A": {"r2SCAN_energy_eV": 0.0, "is": "Br 0.7 Å from a site of Se, with a displaced Se atom 2.8 Å from it. Nearest to the guest are 3 Zn at 2.52 to 2.65 Å and 1 Se at 2.82 Å."}, "B": {"r2SCAN_energy_eV": -0.06, "is": "Br between the sites. Nearest to the guest are 1 Se at 2.39 Å, 1 Zn at 2.43 Å and 1 Se at 2.86 Å."}, "C": {"r2SCAN_energy_eV": 0.04, "is": "Br between the sites. Nearest to the guest are 1 Zn at 2.39 Å and 2 Se at 2.55 to 2.57 Å."}}, "hops": [{"hop": 1, "between": ["B", "B"], "largest_moves": "Se by 1.5 Å and Br by 1.3 Å", "r2SCAN_energies_along_it_eV": [0.11, 0.15, 0.31, 0.54, 0.32, 0.08, -0.01, -0.06], "is_the_highest": true}, {"hop": 2, "between": ["B", "B"], "largest_moves": "Br by 1.6 Å", "r2SCAN_energies_along_it_eV": [0.26, 0.28, 0.36, 0.21, 0.12]}, {"hop": 3, "between": ["B", "B"], "largest_moves": "Zn by 1.4 Å and Br by 1.1 Å", "r2SCAN_energies_along_it_eV": [0.12, 0.23, 0.22, 0.17, 0.06]}], "a_sequence_of_hops_that_repeats": [1, 2, 3], "at_the_highest_saddle": "Nearest to the guest are 1 Se at 2.30 Å and 2 Zn at 2.59 to 2.61 Å."}, "r2SCAN_as_relaxed_by_sites_in_the_supercell_eV": {"64": 0.65, "128": 0.6, "64, for the larger cell's form and saddle": 0.47}, "structures": {"about": "The cells are the host's r²SCAN ones. The atoms are those within 4.5 Å of the guest, in Å from it, as r²SCAN relaxed them. The saddle needn't lie beside the lowest form.", "space_group": "F-43m (216)", "conventional_cell_ang": [[5.666, 0.0, 0.0], [0.0, 5.666, 0.0], [0.0, 0.0, 5.666]], "supercell_ang": [[0.0, 11.332, 11.332], [11.332, 0.0, 11.332], [11.332, 11.332, 0.0]], "lowest_form": ["Br 0.00 0.00 0.00", "Zn 1.83 -1.22 1.22", "Zn -1.37 2.01 1.05", "Zn -1.37 -1.05 -2.02", "Se 0.05 1.99 -2.00", "Se 0.21 -2.48 2.48", "Zn 2.35 1.90 -1.90", "Se -2.65 -2.39 -0.45", "Se -2.66 0.45 2.39", "Se 3.09 -2.40 -0.46", "Se 3.09 0.46 2.40", "Se 0.23 -2.34 -3.28", "Se 0.23 3.28 2.34", "Zn -1.20 -3.79 0.95", "Zn -1.20 -0.95 3.79", "Zn -4.08 -0.95 0.95", "Se -2.71 3.34 -0.47", "Se -2.72 0.47 -3.34"], "highest_saddle": ["Br 0.00 0.00 0.00", "Se -0.40 0.37 2.24", "Zn -2.04 -1.47 -0.63", "Zn 1.48 2.06 -0.62", "Se -0.29 -2.65 -1.81", "Se 2.68 0.32 -1.80", "Zn 1.30 -1.27 2.97", "Zn 1.14 -1.11 -3.14", "Se -3.20 0.34 -1.69", "Se -0.32 3.23 -1.68", "Se 2.48 -2.46 1.21", "Zn -1.72 1.74 -3.08", "Zn -2.01 2.05 2.88", "Zn 1.09 -3.93 -0.21", "Zn 3.96 -1.07 -0.20", "Se -3.11 -2.51 1.23", "Se 2.53 3.14 1.24", "Se -0.30 0.33 -4.48"]}, "warnings_in_any_run_including_those_set_aside": {"cutoff_below_recommended": "The cutoff of 420 eV is below the recommended 500 eV.", "neb_end_point": "The last end point has a residual force of 0.188 eV/Å, so the barrier from this end point is underestimated.", "lost_moment": "An atom or the cell lost its initial magnetic moment."}, "run_times": ["a first look at one charge, with several r²SCAN relaxations side by side, in our DFT code (65 atoms): 815 s on 16 vCPUs (AMD EPYC).", "a stretch of the search, which is many r²SCAN relaxations and elastic bands, in our DFT code, 5 runs (65 to 129 atoms): 2,190 to 6,423 s each on 16 vCPUs (AMD EPYC).", "r²SCAN single point, in our DFT code, 2 runs (65 atoms): 65 to 80 s each on 16 vCPUs (AMD EPYC).", "r²SCAN single point, at the higher cutoff and on the finer mesh, in our DFT code, 5 runs (129 atoms): 160 to 220 s each on 16 vCPUs (AMD EPYC).", "relaxations in r²SCAN and then in HSE06, in our DFT code, 3 runs (65 atoms): 347 to 531 s each on 16 vCPUs (AMD EPYC).", "elastic bands in r²SCAN and then in HSE06, with their ends' relaxations, in our DFT code, 2 runs (65 atoms): 1,218 to 1,417 s each on 16 vCPUs (AMD EPYC).", "HSE06 single point, in our DFT code (65 atoms): 249 s on 16 vCPUs (AMD EPYC).", "r²SCAN single points that test a closed shell against spin-polarised states, in our DFT code (129 atoms): 382 s on 16 vCPUs (AMD EPYC).", "r²SCAN and HSE06 single points that test a closed shell against spin-polarised states, in our DFT code, 2 runs (65 atoms): 940 to 987 s each on 16 vCPUs (AMD EPYC)."]}